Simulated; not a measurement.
{"formula": "Ni4Ir", "space_group": "I4/m", "property": "phonon spectrum", "method": {"name": "harmonic phonons by finite displacements in r²SCAN", "program": "The DFT code for the forces and phonopy 4.13 for the interpolation, with our own scripts for the force constants and sums", "known_error": "In our tests on crystals that r²SCAN makes magnetic metals, the highest optical frequency at Γ, without any longitudinal shift, was typically 4% from the measured one and at worst 19% (12 crystals), but it gave a stable ferromagnet (hcp Co) a large imaginary mode in two programs."}, "notes": ["The force constants are from frozen waves at 8 distinct wavevectors, on a superlattice that is at least 11 Å across.", "The electrons are smeared by 0.15 eV, which weakens any anomaly that comes from the Fermi surface.", "The sums over the modes are given whether or not the crystal survives to each temperature, and leave out anharmonicity, thermal expansion, the electrons' part and the spins' part.", "The k-points can move a metal's low modes far: in our tests a denser mesh raised one by half in one metal, and made a large imaginary one real in another.", "The spectrum is that of this magnetic state, and weak moments that the real metal lacks could hide an instability.", "An instability that the Fermi surface causes between the calculated wavevectors could be missed, as could a weak one to a uniform strain.", "The Debye temperature is that of a Debye spectrum with the same mean frequency, and can lie far from the usual one, which rests on the sound waves.", "The dispersion's lines are in the reciprocal axes of the conventional cell, and run from Γ up to the wave that doubles the primitive cell. A point with * is interpolated, which is least sure for the lowest branches, and can make a real mode imaginary.", "Wavevectors q are in the reciprocal axes of the conventional cell. After ≡ comes the shortest equivalent one.", "The values leave out spin–orbit coupling.", "The remaining notes are on the crystal's structure and ground state.", "The magnetic orders were compared without spin–orbit coupling, which is strong on Ir, and can change which is lowest.", "r²SCAN can give a metal moments that are too large, or that the real one lacks, and can choose the wrong order."], "values": {"has_imaginary_modes": false, "highest_frequency_cm-1": 276, "optical_frequencies_at_gamma_cm-1": [165, 168, 168, 198, 209, 224, 233, 233, 242, 242, 249, 254], "frequencies_at_zone_boundary_cm-1": {"q = (1/2, 1/2, 0)": [87, 105, 136, 137, 167, 185, 190, 190, 195, 221, 224, 230, 241, 247, 264], "q = (1/2, 0, 1/2)": [99, 112, 115, 157, 159, 165, 179, 185, 198, 230, 230, 243, 247, 255, 274], "q = (0, 0, 1) ≡ (1, 0, 0)": [121, 126, 126, 168, 173, 194, 194, 200, 200, 203, 235, 235, 238, 268, 269]}, "dispersion_cm-1": {"(ζ, 0, 0)": {"ζ = 0": [0, 0, 0, 165, 168, 168, 198, 209, 224, 233, 233, 242, 242, 249, 254], "ζ = 1/4*": [45, 48, 73, 157, 167, 167, 195, 207, 213, 227, 235, 242, 246, 249, 257], "ζ = 1/2*": [86, 90, 114, 156, 170, 170, 194, 201, 202, 215, 223, 242, 252, 254, 262], "ζ = 3/4*": [115, 115, 119, 167, 168, 192, 196, 198, 201, 204, 220, 238, 248, 264, 266], "ζ = 1": [121, 126, 126, 168, 173, 194, 194, 200, 200, 203, 235, 235, 238, 268, 269]}, "(ζ, ζ, 0)": {"ζ = 0": [0, 0, 0, 165, 168, 168, 198, 209, 224, 233, 233, 242, 242, 249, 254], "ζ = 1/8*": [30, 34, 54, 164, 165, 166, 196, 208, 217, 231, 238, 239, 242, 252, 254], "ζ = 1/4*": [57, 67, 102, 154, 161, 168, 192, 205, 205, 227, 232, 241, 243, 251, 258], "ζ = 3/8*": [78, 94, 131, 143, 168, 171, 189, 194, 201, 223, 226, 236, 244, 246, 262], "ζ = 1/2": [87, 105, 136, 137, 167, 185, 190, 190, 195, 221, 224, 230, 241, 247, 264]}, "(0, 0, ζ)": {"ζ = 0": [0, 0, 0, 165, 168, 168, 198, 209, 224, 233, 233, 242, 242, 249, 254], "ζ = 1/4*": [76, 76, 107, 156, 156, 167, 183, 191, 207, 207, 235, 244, 253, 253, 259], "ζ = 1/2*": [112, 112, 116, 155, 155, 174, 180, 180, 181, 211, 227, 252, 259, 259, 267], "ζ = 3/4*": [118, 125, 125, 174, 174, 174, 175, 191, 191, 210, 242, 253, 253, 260, 275], "ζ = 1": [121, 126, 126, 168, 173, 194, 194, 200, 200, 203, 235, 235, 238, 268, 269]}}, "density_of_states": {"bin_width_cm-1": 20, "percent_of_modes": [0, 0, 1, 2, 5, 10, 3, 8, 12, 16, 9, 9, 19, 7]}, "mean_frequency_cm-1": 189, "mean_frequency_by_element_cm-1": {"Ni": 204, "Ir": 132}, "debye_temperature_of_the_mean_frequency_K": 363, "widest_gap_cm-1": 0, "zero_point_energy_meV_per_atom": 35.2, "vibrational_free_energy_meV_per_atom": {"50 K": 35, "100 K": 33, "200 K": 17, "298 K": -8, "600 K": -129, "1000 K": -349}, "vibrational_entropy_J_per_K_mol_atoms": {"50 K": 1.7, "100 K": 8.0, "200 K": 20.5, "298 K": 29.4, "600 K": 46.2, "1000 K": 58.8}, "isochoric_heat_capacity_J_per_K_mol_atoms": {"50 K": 4.6, "100 K": 14.0, "200 K": 21.2, "298 K": 23.2, "600 K": 24.5, "1000 K": 24.8}, "isochoric_specific_heat_at_298_K_J_per_g_K": 0.271, "mean_on_site_force_constant_N_per_m": {"Ni": 151, "Ir": 227}, "rms_displacement_along_one_axis_at_298_K_Å": {"Ni": 0.066, "Ir": 0.058}, "rms_displacement_along_one_axis_at_0_K_Å": {"Ni": 0.039, "Ir": 0.028}, "rms_displacement_by_axis_at_298_K_Å": {"Ni": {"c": 0.065, "perpendicular to c": 0.066}, "Ir": {"c": 0.058, "perpendicular to c": 0.057}}}, "structure": {"cell": {"a": 5.645, "c": 3.579}, "sites": [["Ni", "8h", 0.1972, 0.4009, 0], ["Ir", "2a", 0, 0, 0]], "relaxed_in": "r²SCAN", "starting_structure": "a calculated one from the Alexandria database"}, "ground_state": {"method": "r²SCAN", "program": "dft", "energy_above_hull_meV_per_atom": 13, "magnetic_order": "ferromagnetic"}, "notes_on_the_results": {"notes": ["The zone's boundary is listed only where a wave doubles the cell. The softest mode there has 72% of its kinetic energy on Ir and 28% on Ni, and moves the atoms mostly perpendicular to c. Ir moves furthest.", "The spectrum has no gap wider than 6 cm⁻¹.", "The forces are those of its calculated ferromagnetic order at 0 K."]}, "run_times": {"this_property": ["r²SCAN single point, 43 runs (spin-polarised): from 45 s (5 atoms, 1,800 k-points) to 20 min (30 atoms, 300 k-points) on 16 vCPUs, summing to 4.4 h.", "phonopy, phonon spectrum and thermal properties from given force constants (5 atoms): 2 s on 4 vCPUs (AMD EPYC).", "phonopy, phonon density of states from given force constants (5 atoms): 1 s on 4 vCPUs (AMD EPYC).", "phonopy, phonon dispersion from given force constants (5 atoms): 2 s on 4 vCPUs (AMD EPYC).", "Together these used 71 vCPU-hours."]}}